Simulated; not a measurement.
{"formula": "Ca4RuGa", "space_group": "C2/c", "property": "Bader charges", "method": {"name": "r²SCAN, with Bader's analysis of the density", "program": "our DFT code", "known_error": "In our tests on over 100 crystals, our DFT code's and VASP's mean charges of an element differed by 0.01 e in the median, and by about 0.3 e at most, in perchlorates, where our DFT code's match a calculation with all the electrons."}, "notes": ["Sites are numbered by element in the order of the structure's list, and are given only where an element's atoms differ by 0.05 e or more.", "A Bader charge is not an oxidation state: in a salt it's usually smaller, and in an alloy it also counts how the atoms share the space.", "Our own script averages the atoms' charges, and gives any maximum of the density on a bond between two like atoms of a non-metal or metalloid to those atoms.", "Electrons between the atoms, as in an electride, count as an atom's unless the density has a maximum there."], "structure": {"cell": {"a": 9.111, "b": 14.05, "c": 5.363, "beta": 108.05}, "sites": [["Ca", "8f", 0.1203, 0.1751, 0.0655], ["Ca", "8f", 0.195, 0.4287, 0.3503], ["Ru", "4e", 0, 0.0015, 0.25], ["Ga", "4e", 0, 0.6351, 0.25]], "relaxed_in": "r²SCAN", "starting_structure": "a calculated one from the Alexandria database"}, "values": {"mean_charges_e": {"Ca": 1.19, "Ru": -2.0, "Ga": -2.78}, "charges_of_unlike_sites_e": {"Ca1": 1.17, "Ca2": 1.22}, "mean_basin_volumes_Å3": {"Ca": 17.3, "Ru": 36.5, "Ga": 57.5}}, "ground_state": {"method": "r²SCAN", "program": "our DFT code", "energy_above_hull_meV_per_atom": 74, "magnetic_order": "none"}, "run_times": {"this_property": ["Our DFT code, r²SCAN single point with Bader charges (12 atoms, 324 k-points): 19 s on 16 vCPUs (Intel Xeon)."]}}